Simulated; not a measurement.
{"material": "amorphous SiO₂/largely crystalline HfO₂ with an oxide layer of 50% Nb and 50% Sc, at 10.9×10¹⁴ cations/cm²", "family": "thinner and thicker dipole layers between amorphous silica and largely crystalline hafnia", "design": {"dopant": "Nb", "codopant": "Sc", "share": 50, "cations": 12}, "added_cations_1e14_per_cm2": {"Nb": 5.44, "Sc": 5.44}, "method": "Learned potentials made this structure. NEP89 quenched the two films, and PET-MAD relaxed them, and then, with every mass set to 25 u, melted the middle of the stack at 5000 K, held it at 3200 K for 4.5 ps, cooled it to 1400 K in 9 ps and then to 100 K, and relaxed it. r²SCAN at 500 eV (PAW, Γ point, dipole correction) then relaxed it for up to 12 steps, towards 0.12 eV/Å. Atoms tagged 0 stayed where the potentials put them, and those tagged 2 moved as one body. The undoped stacks' and crystalline oxides' values were calculated beforehand in the DFT code, with the same PAW files. A threshold shift is the vacuum step of a blank, which is the same stack with a layer of HfO₂, less this stack's. The blank's layer has as many cations as this one. What HSE06 adds to the blank is taken from a blank with eight. No cell was tested for whether bonds still join the silica to the hafnia.", "check_against_measurements": "At this dose the method failed its check. With La, Al and Y, mean shifts from the blank were 0.37 V off, where predicting no shift gives 0.29, though the three came out in the measured order. From the stack with no layer, which wasn't the check's zero, they were 0.20 V off. The measured values were interpolated or scaled from other doses, and the other elements and quantities are unchecked at this one. No measured shift was compared for Nb. Measured with Sc alone, in other stacks: −0.05 V for a whole film of its oxide, with fixed charge taken out (Adachi et al., ECS Transactions 11(4), 157, 2007).", "limits": "There is no silicon channel, gate metal or fixed charge, and the layer was put at the interface by hand. The potentials have no explicit long-range electrostatics. PET-MAD's energies favour large dipoles more than r²SCAN's do, so it probably exaggerates differences between layers. The slab's free faces can set its gap. The melt's height is fixed by an assumed volume for each oxide, which the added thickness mostly repeats.", "note": "This is one small glass. Its step scatters from glass to glass by 0.6 to 1.2 V, depending on the layer, so only the mean of many is a prediction. A state's shares are as the DFT code divides it among the atoms, and another division would give other shares.", "zero_of_the_shifts": "The blank only adds HfO₂ to HfO₂, which should shift nothing, yet its vacuum step lies 0.41 ± 0.05 V from that of the stack with no layer, for an unknown cause. So the zero of these shifts is unsure by about that much, and those from the blank were mostly more negative than the measured ones. This layer's mean shift is negative from the blank and positive from the stack with no layer, so the calculation doesn't show which way it moves a threshold.", "threshold_shift_of_all_cells_V": {"mean": -0.199, "standard_error": 0.065, "cells": 128, "mean_from_the_stack_with_no_layer": 0.211}, "r2SCAN": {"vacuum_step_hafnia_less_silica_eV": -0.838, "slab_gap_eV": 2.746, "highest_filled_state_shares": {"O": 0.95, "Si": 0.0, "Hf": 0.04, "Sc": 0.0, "Nb": 0.01}, "lowest_empty_state_shares": {"O": 0.32, "Si": 0.0, "Hf": 0.05, "Sc": 0.02, "Nb": 0.6}, "threshold_shift_V": 0.277, "largest_force_left_eV_per_angstrom": 0.036, "dopants": {"Nb": {"effective_coordination_number": 5.47, "oxygen_bond_angstrom": 1.97, "share_of_its_oxygens_on_Si": 0.16, "share_of_its_oxygens_on_Hf": 0.62}, "Sc": {"effective_coordination_number": 4.83, "oxygen_bond_angstrom": 2.059, "share_of_its_oxygens_on_Si": 0.36, "share_of_its_oxygens_on_Hf": 0.32}}, "Si_O_Si_bridges": 43, "oxygens_on_one_Si": 10, "O_O_bonds": 0}, "structure_from_the_learned_potentials": {"cell_angstrom": [10.5, 10.5, 31.0], "elements": "O O Si Si Si O O O Si O O Si O O Si O Si O Si Si O O O O O Si O Si O O O O Si O Si Si O O Si O O O O Si O O O O O O Si O O Si O O O O O O Si O Si O Si Si O O O Si Si O O O O O O O Hf O O Hf O Hf O Hf Hf O Hf O Hf Hf O O Hf O O O Hf O O O O O O Hf O O Hf O O Hf O O Hf O Hf O Hf O Hf Hf Hf O Hf O Hf O O O Hf O O O O O O O O O Hf O O Hf O Sc O O Nb O O O Sc O O Nb O O Sc Sc O O O O Nb O Nb O O Nb O Sc O Nb O Sc O O O O", "tags": "111000111001100110111010000111100000001000100111101011110011111010111000221111211121221112211211222122211221112111112111122122111212121122111112111111111111111111111111111111111111", "positions_angstrom": [[5.088, 9.459, 10.909], [9.617, 0.838, 10.641], [0.87, 6.433, 11.075], [5.177, 0.056, 6.991], [10.236, 8.836, 7.377], [8.065, 0.122, 8.691], [2.793, 3.29, 12.591], [0.67, 9.777, 12.78], [6.501, 2.56, 11.521], [1.141, 4.42, 7.771], [4.697, 5.555, 5.811], [1.451, 3.316, 11.739], [8.103, 2.888, 11.592], [2.021, 5.082, 5.406], [1.091, 3.98, 6.205], [1.767, 7.673, 11.608], [4.823, 9.182, 12.489], [6.965, 6.523, 6.954], [9.091, 10.071, 9.804], [4.899, 4.738, 9.675], [1.094, 6.402, 9.464], [5.476, 10.496, 8.554], [8.097, 6.783, 9.363], [4.266, 1.364, 6.592], [8.49, 2.088, 6.962], [3.159, 6.142, 5.937], [2.283, 10.496, 5.621], [5.228, 0.336, 10.083], [1.105, 4.903, 11.502], [1.613, 2.439, 10.347], [5.249, 6.094, 10.513], [9.384, 10.019, 6.581], [2.674, 8.983, 6.135], [4.204, 9.258, 6.712], [2.622, 1.268, 6.605], [8.585, 3.684, 6.618], [8.774, 4.814, 7.798], [2.877, 6.382, 7.524], [2.352, 1.106, 9.797], [6.706, 0.15, 6.385], [2.934, 7.616, 5.253], [1.292, 8.655, 6.966], [3.265, 9.549, 12.755], [8.154, 0.487, 7.112], [1.854, 2.555, 6.026], [8.388, 8.975, 10.802], [3.266, 4.715, 9.463], [1.909, 6.978, 19.955], [5.589, 3.57, 10.603], [9.471, 7.399, 7.185], [0.432, 5.553, 15.6], [7.084, 4.106, 6.027], [7.382, 6.74, 11.94], [9.284, 1.786, 11.935], [6.454, 1.142, 10.74], [5.02, 7.6, 12.709], [10.009, 3.853, 5.772], [5.543, 4.683, 8.174], [1.932, 10.197, 10.515], [9.794, 6.787, 11.473], [8.408, 7.363, 10.811], [8.19, 4.754, 15.177], [1.896, 9.297, 11.889], [2.164, 1.002, 8.164], [5.732, 6.316, 12.057], [2.068, 5.464, 8.587], [0.103, 2.613, 12.389], [3.922, 1.282, 10.161], [5.989, 2.295, 13.072], [8.352, 6.4, 7.817], [6.032, 5.204, 6.701], [10.206, 9.215, 8.958], [9.294, 3.379, 24.103], [1.788, 10.24, 23.484], [3.74, 10.379, 16.726], [1.678, 5.199, 18.341], [6.629, 5.31, 19.302], [4.664, 4.483, 15.426], [3.231, 8.64, 23.932], [6.905, 7.645, 20.19], [4.502, 3.787, 20.784], [0.149, 10.486, 17.942], [9.872, 8.723, 25.747], [5.753, 3.746, 22.623], [1.819, 1.645, 25.409], [3.0, 1.603, 23.746], [5.628, 10.495, 17.749], [4.872, 5.745, 22.851], [5.823, 3.479, 18.903], [4.048, 3.422, 23.899], [8.605, 1.46, 23.898], [0.565, 0.067, 21.781], [10.2, 0.413, 19.881], [6.729, 4.796, 24.643], [5.844, 0.085, 22.741], [9.848, 1.76, 22.174], [9.685, 7.073, 23.862], [7.131, 7.786, 25.674], [5.856, 6.66, 24.722], [7.204, 2.983, 20.268], [9.799, 10.214, 23.607], [1.423, 3.595, 23.609], [1.9, 8.691, 25.563], [6.75, 2.174, 23.348], [10.436, 5.532, 14.08], [0.545, 6.966, 25.322], [1.642, 6.855, 23.624], [1.934, 1.798, 22.013], [5.578, 7.449, 21.697], [10.044, 5.119, 22.164], [1.811, 5.07, 25.632], [3.411, 1.834, 20.414], [3.991, 4.306, 18.447], [8.062, 9.899, 15.292], [8.33, 1.312, 20.18], [1.91, 3.277, 19.988], [8.638, 5.283, 23.864], [2.474, 0.013, 20.477], [0.643, 3.406, 21.72], [3.056, 8.082, 21.99], [0.715, 6.811, 21.67], [2.942, 5.216, 23.923], [0.431, 3.428, 25.303], [5.095, 9.394, 21.22], [8.301, 8.583, 24.269], [9.814, 1.463, 25.591], [3.156, 8.708, 19.997], [7.491, 4.739, 22.071], [0.772, 0.093, 15.81], [7.298, 10.376, 24.267], [0.438, 3.42, 18.341], [9.835, 5.254, 25.644], [7.583, 6.605, 17.355], [5.315, 8.431, 23.485], [7.301, 7.119, 23.132], [0.224, 8.671, 21.542], [3.86, 6.806, 24.984], [4.226, 0.064, 24.17], [2.209, 5.118, 21.716], [8.206, 2.073, 15.254], [8.459, 4.928, 20.202], [4.56, 1.57, 22.046], [7.579, 0.28, 21.636], [0.606, 10.313, 25.197], [8.724, 0.78, 13.103], [3.415, 5.255, 16.696], [4.957, 6.448, 17.176], [5.934, 0.927, 15.93], [8.343, 8.027, 16.192], [9.476, 8.064, 14.535], [9.082, 4.4, 18.204], [7.199, 7.093, 14.9], [9.977, 10.004, 14.237], [6.746, 8.819, 17.264], [1.976, 5.958, 15.663], [6.135, 7.289, 18.495], [1.735, 1.714, 17.8], [10.114, 6.626, 16.582], [4.373, 3.492, 13.712], [6.354, 5.492, 15.853], [4.723, 1.592, 18.905], [9.512, 8.894, 17.607], [4.73, 8.841, 18.689], [9.842, 6.453, 19.996], [8.587, 3.42, 16.455], [1.506, 9.033, 18.496], [3.035, 5.202, 19.888], [6.764, 3.618, 17.11], [5.838, 10.023, 13.43], [2.467, 1.012, 16.169], [9.665, 1.916, 17.621], [0.363, 7.253, 18.401], [7.254, 0.673, 18.695], [6.978, 0.722, 14.461], [0.165, 4.021, 16.268], [8.744, 6.313, 13.7], [5.604, 5.061, 13.013], [3.178, 2.224, 15.069], [9.836, 3.288, 20.157], [4.399, 6.64, 20.044]]}, "structure_after_r2SCAN": {"cell_angstrom": [10.5, 10.5, 31.0], "elements": "O O Si Si Si O O O Si O O Si O O Si O Si O Si Si O O O O O Si O Si O O O O Si O Si Si O O Si O O O O Si O O O O O O Si O O Si O O O O O O Si O Si O Si Si O O O Si Si O O O O O O O Hf O O Hf O Hf O Hf Hf O Hf O Hf Hf O O Hf O O O Hf O O O O O O Hf O O Hf O O Hf O O Hf O Hf O Hf O Hf Hf Hf O Hf O Hf O O O Hf O O O O O O O O O Hf O O Hf O Sc O O Nb O O O Sc O O Nb O O Sc Sc O O O O Nb O Nb O O Nb O Sc O Nb O Sc O O O O", "tags": "111000111001100110111010000111100000001000100111101011110011111010111000221111211121221112211211222122211221112111112111122122111212121122111112111111111111111111111111111111111111", "positions_angstrom": [[5.039, 9.453, 10.885], [9.596, 0.878, 10.622], [0.804, 6.461, 11.045], [5.177, 0.056, 6.991], [10.236, 8.836, 7.377], [8.065, 0.122, 8.691], [2.75, 3.331, 12.498], [0.591, 9.828, 12.756], [6.445, 2.583, 11.475], [1.141, 4.42, 7.771], [4.697, 5.555, 5.811], [1.383, 3.346, 11.683], [8.04, 2.943, 11.519], [2.021, 5.082, 5.406], [1.091, 3.98, 6.205], [1.683, 7.701, 11.602], [4.734, 9.196, 12.461], [6.965, 6.523, 6.954], [9.097, 10.092, 9.797], [4.864, 4.748, 9.65], [1.09, 6.416, 9.444], [5.476, 10.496, 8.554], [8.031, 6.816, 9.333], [4.266, 1.364, 6.592], [8.49, 2.088, 6.962], [3.159, 6.142, 5.937], [2.283, 10.496, 5.621], [5.189, 0.336, 10.076], [1.034, 4.931, 11.475], [1.559, 2.449, 10.31], [5.184, 6.114, 10.477], [9.384, 10.019, 6.581], [2.674, 8.983, 6.135], [4.204, 9.258, 6.712], [2.622, 1.268, 6.605], [8.585, 3.684, 6.618], [8.774, 4.814, 7.798], [2.877, 6.382, 7.524], [2.314, 1.113, 9.794], [6.706, 0.15, 6.385], [2.934, 7.616, 5.253], [1.292, 8.655, 6.966], [3.185, 9.583, 12.723], [8.154, 0.487, 7.112], [1.854, 2.555, 6.026], [8.368, 9.021, 10.793], [3.239, 4.694, 9.454], [1.561, 7.266, 19.82], [5.528, 3.583, 10.578], [9.471, 7.399, 7.185], [0.144, 5.776, 15.508], [7.084, 4.106, 6.027], [7.282, 6.842, 11.87], [9.217, 1.847, 11.886], [6.413, 1.15, 10.728], [4.888, 7.607, 12.672], [10.009, 3.853, 5.772], [5.543, 4.683, 8.174], [1.865, 10.208, 10.493], [9.725, 6.81, 11.388], [8.355, 7.414, 10.765], [7.911, 4.972, 15.09], [1.812, 9.324, 11.876], [2.164, 1.002, 8.164], [5.657, 6.361, 12.014], [2.068, 5.464, 8.587], [0.047, 2.65, 12.359], [3.882, 1.277, 10.167], [5.892, 2.34, 13.014], [8.352, 6.4, 7.817], [6.032, 5.204, 6.701], [10.206, 9.215, 8.958], [8.892, 3.683, 23.96], [1.386, 10.543, 23.341], [3.428, 10.641, 16.654], [1.321, 5.478, 18.222], [6.237, 5.556, 19.122], [4.366, 4.75, 15.272], [2.829, 8.944, 23.79], [6.566, 7.865, 20.064], [4.114, 4.079, 20.642], [-0.198, 10.704, 17.828], [9.471, 9.027, 25.605], [5.351, 4.047, 22.491], [1.417, 1.948, 25.266], [2.598, 1.907, 23.603], [5.325, 10.718, 17.644], [4.482, 6.05, 22.722], [5.448, 3.726, 18.742], [3.646, 3.725, 23.756], [8.204, 1.764, 23.756], [0.184, 0.36, 21.639], [9.848, 0.705, 19.748], [6.328, 5.099, 24.501], [5.445, 0.387, 22.604], [9.46, 2.061, 22.032], [9.283, 7.377, 23.719], [6.73, 8.09, 25.531], [5.454, 6.963, 24.58], [6.846, 3.268, 20.094], [9.397, 10.518, 23.465], [1.022, 3.899, 23.467], [1.498, 8.995, 25.42], [6.349, 2.484, 23.213], [10.2, 5.676, 13.976], [0.143, 7.27, 25.18], [1.24, 7.159, 23.481], [1.546, 2.108, 21.868], [5.215, 7.723, 21.565], [9.654, 5.421, 22.038], [1.41, 5.374, 25.489], [3.028, 2.115, 20.26], [3.624, 4.564, 18.293], [7.928, 10.108, 15.279], [7.983, 1.611, 20.068], [1.543, 3.576, 19.86], [8.237, 5.587, 23.721], [2.111, 0.297, 20.367], [0.252, 3.71, 21.581], [2.672, 8.38, 21.856], [0.331, 7.104, 21.521], [2.54, 5.52, 23.781], [0.029, 3.732, 25.161], [4.737, 9.67, 21.07], [7.9, 8.886, 24.126], [9.413, 1.766, 25.448], [2.807, 8.998, 19.868], [7.082, 5.042, 21.903], [0.49, 0.316, 15.746], [6.896, 10.68, 24.124], [0.104, 3.677, 18.226], [9.433, 5.557, 25.501], [7.269, 6.837, 17.256], [4.914, 8.735, 23.343], [6.902, 7.421, 22.995], [-0.156, 8.961, 21.4], [3.459, 7.11, 24.841], [3.825, 0.368, 24.028], [1.828, 5.416, 21.574], [7.917, 2.292, 15.118], [8.057, 5.222, 20.036], [4.165, 1.863, 21.903], [7.205, 0.602, 21.526], [0.205, 10.616, 25.054], [8.611, 0.877, 13.052], [3.108, 5.506, 16.536], [4.646, 6.695, 17.027], [5.68, 1.075, 15.799], [8.066, 8.232, 16.086], [9.217, 8.208, 14.425], [8.712, 4.643, 18.056], [6.925, 7.317, 14.801], [9.821, 10.094, 14.151], [6.442, 9.058, 17.147], [1.652, 6.293, 15.593], [5.796, 7.543, 18.358], [1.422, 1.973, 17.742], [9.758, 6.822, 16.459], [4.262, 3.576, 13.672], [6.061, 5.73, 15.73], [4.387, 1.844, 18.788], [9.215, 9.077, 17.551], [4.398, 9.084, 18.559], [9.499, 6.708, 19.832], [8.268, 3.626, 16.363], [1.192, 9.316, 18.376], [2.672, 5.486, 19.75], [6.423, 3.812, 16.968], [5.741, 10.05, 13.393], [2.166, 1.276, 16.115], [9.345, 2.169, 17.486], [0.054, 7.488, 18.263], [6.94, 0.916, 18.583], [6.797, 0.864, 14.384], [-0.105, 4.254, 16.186], [8.49, 6.44, 13.654], [5.609, 5.109, 12.984], [2.935, 2.492, 15.053], [9.457, 3.582, 20.02], [4.043, 6.906, 19.923]]}, "run_times": ["melt and quench of 2 cells with the learned potential PET-MAD, 64 runs (180 atoms): 2,268 to 5,567 s each on 4 vCPUs (AMD EPYC, Intel Xeon).", "r²SCAN relaxation, 128 runs (180 atoms): 93 to 1,139 s each on 16 vCPUs (AMD EPYC, Intel Xeon).", "HSE06 single point, 4 runs (180 atoms): 490 to 1,133 s each on 16 vCPUs (AMD EPYC, Intel Xeon)."]}